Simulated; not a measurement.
{"formula": "Ta2Nb3O12", "space_group": "Pbcn", "property": "band gap", "method": {"name": "HSE06, without phonons or spin–orbit coupling", "program": "dft", "known_error": "In our tests HSE06 left no gap in two magnets that are measured to have one of about 1 eV or more."}, "notes": ["The calculation keeps the crystal's symmetry, so it could miss a gap that needs orbitals or charges to order, or atoms to pair.", "The remaining notes are on the crystal's structure and ground state.", "Without a U, r²SCAN can turn an insulating oxide or halide with moments into a metal.", "r²SCAN can give a metal moments that are too large, or that the real one lacks, and can choose the wrong order."], "caution": "The crystal's structure or ground state is in some doubt; see the notes after the results.", "structure": {"cell": {"a": 13.411, "b": 9.568, "c": 9.656}, "sites": [["Ta", "8d", 0.1184, 0.2492, 0.0316], ["Nb", "4c", 0, 0.9738, 0.25], ["Nb", "8d", 0.1431, 0.3906, 0.3866], ["O", "8d", 0.0233, 0.313, 0.4374], ["O", "8d", 0.0694, 0.138, 0.8735], ["O", "8d", 0.0887, 0.0872, 0.1558], ["O", "8d", 0.1377, 0.4183, 0.9181], ["O", "8d", 0.1603, 0.3546, 0.1996], ["O", "8d", 0.2459, 0.3136, 0.492]], "relaxed_in": "r²SCAN", "starting_structure": "a calculated one from the Materials Project"}, "values": {"band_gap_eV": 0.0}, "ground_state": {"method": "r²SCAN", "program": "dft", "energy_above_hull_meV_per_atom": 98, "band_gap_eV": 0.0, "band_gap_with_spin_orbit_eV": 0.0, "magnetic_order": "ferromagnetic", "kind_of_order_is_decided_in_this_method": false}, "notes_on_the_results": {"notes": ["It isn't counted as a half-metal in HSE06: the minority spin has a gap of 4.83 eV, but the Fermi level lies at or beyond its upper edge.", "The remaining notes are on the crystal's structure and ground state.", "The crystal's relaxation began in space group P2_1/c with 68 atoms in the primitive cell, and ended within 0.03 Å of the higher symmetry of space group Pbcn.", "The magnetic order is undecided, since the lowest states are too close to rank with confidence.", "The ground state's Fermi level lies about 0.4 eV above a gap of about 3.7 eV, with 4 electrons between them for every 68 atoms."]}, "run_times": {"this_property": ["HSE06 single point with band energies, 2 runs (68 atoms, 4 k-points, bands at 3 k-points, spin-polarised): 12 to 19 min each on 32 vCPUs (AMD EPYC).", "PBEsol+U single point, 2 runs (68 atoms, 4 k-points, spin-polarised): 50 to 54 s each on 4 vCPUs (Intel Xeon).", "PBEsol+U search for the lowest filling of the orbitals (68 atoms, 4 k-points, spin-polarised, light settings): 4.8 min on 16 vCPUs (Intel Xeon).", "Together these used 18 vCPU-hours."]}}